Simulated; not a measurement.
{"formula": "C2H20CdN6O12S2", "space_group": "P-1", "property": "band gap", "method": {"name": "HSE06, without phonons or spin–orbit coupling, but for the values that name the coupling", "program": "dft", "known_error": "In our tests on crystals of molecules or rare-gas atoms, HSE06's gap was 2 to 4.6 eV narrower than our G₀W₀'s and 3.8 narrower than one measured band gap, though 0.3 above one edge of absorption."}, "notes": ["HSE06's band edges were sought on its k-mesh, at points where the ground state's bands lie at or near their edges, and where its own levels pointed to a narrower gap. So a place that symmetry doesn't fix is usually taken from those bands, and is only rough.", "Coordinates of k are in the reciprocal axes of the conventional cell."], "caution": "The crystal's structure or ground state is in some doubt; see the notes after the results.", "values": {"band_gap_eV": 6.21, "gap_type": "indirect", "valence_top_at": "near k = (0.1, 0.35, −0.08)", "conduction_bottom_at": "Γ", "least_direct_gap_eV": 6.3, "least_direct_gap_at": "Γ", "band_gap_with_spin_orbit_eV": 6.22}, "structure": {"cell": {"a": 6.304, "b": 6.446, "c": 9.748, "alpha": 89.82, "beta": 97.56, "gamma": 110.19}, "sites": [["Cd", "1a", 0, 0, 0], ["C", "2i", 0.2228, 0.8421, 0.4893], ["O", "2i", 0.0386, 0.3276, 0.1064], ["O", "2i", 0.1501, 0.1529, 0.8086], ["O", "2i", 0.3244, 0.3905, 0.6327], ["O", "2i", 0.3251, 0.5488, 0.8581], ["O", "2i", 0.345, 0.0496, 0.132], ["O", "2i", 0.4393, 0.6741, 0.1672], ["N", "2i", 0.1946, 0.8202, 0.6221], ["N", "2i", 0.2444, 0.0333, 0.4309], ["N", "2i", 0.2242, 0.6682, 0.4158], ["H", "2i", 0.0814, 0.6091, 0.8905], ["H", "2i", 0.1849, 0.4506, 0.1153], ["H", "2i", 0.1608, 0.9357, 0.6774], ["H", "2i", 0.1876, 0.6768, 0.6664], ["H", "2i", 0.2676, 0.1681, 0.4928], ["H", "2i", 0.2659, 0.0491, 0.3295], ["H", "2i", 0.2449, 0.5429, 0.4726], ["H", "2i", 0.2959, 0.693, 0.3269], ["H", "2i", 0.4078, 0.9295, 0.135], ["H", "2i", 0.4698, 0.1924, 0.1295], ["S", "2i", 0.34, 0.3564, 0.7827]], "relaxed_in": "r²SCAN+rVV10", "starting_structure": "a measured one from the Crystallography Open Database"}, "ground_state": {"method": "r²SCAN+rVV10", "program": "dft", "energy_above_hull_meV_per_atom": 40, "band_gap_eV": 5.03, "magnetic_order": "none"}, "notes_on_the_results": {"notes": ["The gap with spin–orbit coupling is HSE06's, plus the 0.01 eV that the coupling adds to the gap in r²SCAN on this structure.", "The remaining notes are on the crystal's structure and ground state.", "Learned potentials relaxed some other structures of this formula and put them higher, and DFT didn't calculate them, so one may still be lower."]}, "run_times": {"this_property": ["HSE06 single point with band energies (43 atoms, 18 k-points, bands at 7 k-points): 23 s on 16 vCPUs (AMD EPYC).", "r²SCAN single point, 2 runs (43 atoms): 7 s (32 k-points) and 16 s (120 k-points) on 16 vCPUs (AMD EPYC).", "r²SCAN single point with band energies, 2 runs (43 atoms, 32 k-points): 9 s (bands at 30 k-points) and 20 s (bands at 131 k-points) on 16 vCPUs (AMD EPYC).", "r²SCAN+SOC single point with band energies (43 atoms, 32 k-points, with a search for the band edges over many further k-points): 32 s on 16 vCPUs (AMD EPYC).", "Together these used 29 vCPU-minutes.", "Of these, the runs added for a study of the band edges with spin–orbit coupling (methods run: r²SCAN, r²SCAN+SOC) used 22 vCPU-minutes.", "A calculation may also rest on runs that weren't added for it."]}}